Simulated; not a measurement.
{"step": "HCHO* → HCO* + H*", "face": "RuAl(100)", "about": "Part of a network of reactions for the thermal atomic layer deposition of RuAl on itself. The slab was cut from the crystal at rev-vdW-DF2's lattice (a = 2.993 Å), and is 8.8 Å thick, with its lowest 57% of atoms held and Al outermost. In rev-vdW-DF2 it had the lowest surface energy of 8 endings of 5 low-index faces that aren't polar, each in its smallest cell, at chemical potentials midway between those of the film's equilibria with its two neighbouring solids. In rev-vdW-DF2's tests of this slab with Cl, CO and an adatom, a finer k-mesh than the energies' moved an energy of adsorption by up to 0.02 eV (0.9%), a wider cell (where the site was the same) by 0.02 eV (0.9%), and more held layers by 0.02 eV (1.2%), where the percentages are of those energies' mean size.", "method": "Plane-wave PAW DFT in our DFT code. rev-vdW-DF2 made the structures and vibrations, from starts that learned potentials proposed, and r²SCAN+rVV10, optB88-vdW and RPBE are single points on those structures. optB88-vdW is close kin to rev-vdW-DF2, so their agreement shows little, and RPBE has no dispersion, so it binds large fragments too weakly. A star marks what is adsorbed. Each fragment is alone in its cell on a clean face, where a film that grows is crowded and rough. Energies are electronic, with no zero-point energy unless they say so. The slab is Al48Ru36, with its lowest 48 atoms held, in a cell of 1.07 nm² by 25 Å, with a dipole correction. Its k-mesh is 2×2 shifted for structures and 3×3 for energies, which are extrapolated from a Gaussian smearing of 0.2 eV. Each energy had a search for lower electronic states. rev-vdW-DF2's also tested for a magnet, and the other methods have spin only where it found one. Wavenumbers are with the slab held still, so by the reduced mass the stretch of a bond to one of its atoms is too low, by up to about half where that atom is much the lighter. Reactants and products are each at their lowest found, and apart, from runs that aren't among those timed here. Free molecules and solids were relaxed in rev-vdW-DF2 too, in cells and meshes of their own, and each method has one cutoff for them and the slab. Atoms count as bonded within 1.22 times the sum of their covalent radii plus 0.1 Å, and hollows of different stacking aren't told apart.", "search": "The learned potential PET-MAD began 18 scans and 40 guesses with the bonds half made, and refined the lowest, which it also tried at 24 other places. Another learned potential climbed from 32 copies of the lowest tops. DFT tried 2 of the lowest paths, and a lower one may exist. Moves between sites and conformers are taken to be faster than the step. One calculator jumped between all these structures, which is the likely cause of any warning on its trajectory's energy.", "known_errors": ["Against 15 barriers of small molecules on Ru, Rh, Ir and NiAl, derived from measurements (three are those of functionals that match molecular beams, one of them RPBE), the mean absolute error was 0.41 eV (46% of the mean size) in rev-vdW-DF2, 0.50 (55%) in r²SCAN+rVV10, 0.35 (39%) in optB88-vdW and 0.16 (18%) in RPBE. On average rev-vdW-DF2 put the 7 from the gas 0.56 eV (77%) too low, the 5 splittings on the surface 0.29 eV (31%) too low and the 3 recombinations 0.28 eV (22%) too high. In rev-vdW-DF2, 29 differences between them of over 0.2 eV (0.87 on average) were 58% off, and 86% had the right sign. So rev-vdW-DF2 missed our pass mark (0.2 eV and 25%, with differences under 50% off and 85% right in sign). RPBE met it. Trends between faces are barely tested. No measured case had a halogen, a precursor or a large ligand, or was on Mo or a silicide.", "A random 162 steps were searched again on PET-MAD alone, about three times as hard and from another seed. In rev-vdW-DF2 its top was over 0.1 eV lower (about 14% of a typical barrier) in 24, and that much higher in 11. Only 10 of the lower ones were converged saddles that lead to the products, and those were at most 0.5 eV lower.", "As a test of the program alone, VASP made r²SCAN+rVV10 single points on the same structures for 1099 steps of smaller fragments without spin. Its barriers differed from our DFT code's by a mean 0.004 eV (0.6% of their mean size), and by at most 0.03."], "outcome": "The top is a saddle that was converged on DFT's forces, with a negative curvature along its mode. DFT relaxations from its two sides gave the structures before and after it. Those could stop at 0.05 eV/Å, so either may be a shelf and no true minimum.", "top_above_the_reactants_eV": {"rev-vdW-DF2": 0.83, "r²SCAN+rVV10": 0.88, "optB88-vdW": 0.84, "RPBE": 0.86, "range": "0.05 eV, 6% of their mean size (0.05 eV without RPBE)"}, "top_above_the_free_molecule_eV": {"rev-vdW-DF2": -1.06, "r²SCAN+rVV10": -0.96, "optB88-vdW": -1.17, "RPBE": -0.56, "range": "0.61 eV, 65% of their mean size (0.21 eV without RPBE)", "signs": "agree"}, "reaction_energy_eV": {"rev-vdW-DF2": 0.58, "r²SCAN+rVV10": 0.73, "optB88-vdW": 0.51, "RPBE": 0.73, "range": "0.22 eV, 35% of their mean size (0.22 eV without RPBE)", "signs": "agree"}, "rates": {"about": "By transition-state theory, at kT/h over the highest in free energy of the top and the two sides, with no tunnelling, diffusion or count of equivalent paths. Where two fragments meet, a constant is per site, and is to be multiplied by both coverages. The adsorbate's atoms vibrate harmonically on a rigid slab, with imaginary modes and those under 50 cm⁻¹ raised to that, which understates the entropy of what is loosely bound.", "°C": [200, 300, 400], "forward": {"rev-vdW-DF2_zero_point_change_to_the_top_eV": -0.15, "rev-vdW-DF2_prefactor_over_the_top_at_300_°C_per_s": "3.3e+12", "log10_rate_constant_per_s": {"rev-vdW-DF2": [5.2, 6.5, 7.5], "r²SCAN+rVV10": [4.6, 6.0, 7.0], "optB88-vdW": [5.1, 6.4, 7.4], "RPBE": [4.9, 6.2, 7.2], "range": [0.6, 0.5, 0.5], "range_without_RPBE": [0.6, 0.5, 0.5]}}, "backward": {"rev-vdW-DF2_zero_point_change_to_the_top_eV": 0.0, "rev-vdW-DF2_prefactor_over_the_top_at_300_°C_per_s": "1.2e+13", "log10_rate_constant_per_s": {"rev-vdW-DF2": [10.4, 10.9, 11.2], "r²SCAN+rVV10": [11.4, 11.7, 12.0], "optB88-vdW": [9.6, 10.2, 10.7], "RPBE": [11.7, 11.9, 12.1], "range": [2.1, 1.7, 1.4], "range_without_RPBE": [1.8, 1.5, 1.3]}}, "from_the_gas": {"about": "Of an ideal gas that is trapped at every collision, and then either leaves or takes this step, on 15 sites a nm².", "collisions_per_site_and_s_at_10_Pa": [15000.0, 13000.0, 12000.0], "log10_chance_per_collision": {"rev-vdW-DF2": [0.0, 0.0, 0.0], "r²SCAN+rVV10": [0.0, 0.0, 0.0], "optB88-vdW": [0.0, 0.0, 0.0], "RPBE": [0.0, 0.0, -0.1], "range": [0.0, 0.0, 0.1], "range_without_RPBE": [0.0, 0.0, 0.0]}}}, "in_rev-vdW-DF2": {"apart": {"HCHO*": "C to 1 Al; O to 1 Al", "HCO*": "C to 2 Al; O to 2 Al", "H*": "H to 1 Al"}, "along_the_path": {"before": {"eV_against_the_top_on_the_structures_mesh": -0.82, "parting_C1–H3_Å": 1.11, "bonded": "C to 1 Al; O to 1 Al"}, "top": {"eV_against_the_top_on_the_structures_mesh": 0.0, "parting_C1–H3_Å": 1.9, "bonded": "C to 1 Al; H to 1 Al; O to 1 Al"}, "after": {"eV_against_the_top_on_the_structures_mesh": -0.14, "parting_C1–H3_Å": 3.05, "bonded": "C to 1 Al; H to 1 Al; O to 1 Al"}}, "at_the_top": {"bonds_to_the_slab_Å": {"C1–Al(s)": [2.06], "H3–Al(s)": [1.72], "O4–Al(s)": [1.92]}, "own_bonds_Å": {"C1–H2": 1.11, "C1–O4": 1.3}, "bader_charge_e": -1.66, "bader_charges_e": {"C1": 0.2, "H2": 0.03, "H3": -0.59, "O4": -1.3}, "work_function_eV": {"clean": 3.36, "with_it": 3.79}, "largest_move_of_a_slab_atom_Å": 0.22, "wavenumbers_cm-1": "468i 163 234 337 376 507 669 805 1253 1293 1408 2877", "structure_Å": "C1 0.00 0.00 1.96; H2 0.12 0.38 3.00; H3 -1.21 1.45 1.76; O4 -0.63 -1.14 1.92; Al(s) 0.86 0.51 0.15; Al(s) -1.55 2.06 0.19; Al(s) -0.76 -1.89 0.16"}}, "notes": ["No barrier was sought between the gas and its adsorbed state."], "run_times": ["a search for a fragment's poses with the learned potential PET-MAD (88 atoms): 162 s on 16 vCPUs (AMD EPYC).", "a search for a step's saddles with the learned potential PET-MAD (88 atoms): 1,096 s on 16 vCPUs (AMD EPYC).", "rev-vdW-DF2 search for a saddle and its ends in our DFT code, with the learned potential PET-MAD choosing the steps (88 atoms): 559 s on 16 vCPUs (AMD EPYC).", "rev-vdW-DF2 relaxation of a slab in our DFT code (84 atoms): 28 s on 16 vCPUs (AMD EPYC).", "rev-vdW-DF2 single point on a slab in our DFT code, with a search for lower electronic states, 3 runs (84 to 88 atoms): 19 to 293 s each on 16 vCPUs (AMD EPYC).", "r²SCAN+rVV10 single point on a slab in our DFT code, with a search for lower electronic states, 2 runs (84 to 88 atoms): 89 to 158 s each on 16 vCPUs (AMD EPYC).", "optB88-vdW single point on a slab in our DFT code, with a search for lower electronic states, 2 runs (84 to 88 atoms): 42 to 65 s each on 16 vCPUs (AMD EPYC).", "RPBE single point on a slab in our DFT code, with a search for lower electronic states, 2 runs (84 to 88 atoms): 21 to 73 s each on 16 vCPUs (AMD EPYC).", "searches for saddles and their ends with a learned potential, and not DFT (88 atoms): 17 s on one shared H100.", "rev-vdW-DF2 force constants of an adsorbate by finite differences in our DFT code (88 atoms): 381 s on 16 vCPUs (AMD EPYC)."]}